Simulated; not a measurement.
{"formula": "Sr2TmNbO6", "space_group": "Imm2", "property": "Raman spectrum", "method": {"name": "harmonic modes at Γ, from force constants, Born charges and Raman tensors by perturbation theory in r²SCAN, with Placzek's formula for a powder's areas at 532 nm and 300 K, off resonance", "program": "Our DFT code, with our own scripts for the modes, their symmetries and their areas", "known_error": "In our tests on 40 insulators, half of 110 measured Raman lines were met within 1.4%, and nine in ten within 7%; none of those crystals had an imaginary mode at Γ."}, "notes": ["Strongest means of largest area. Widths aren't calculated, and a narrow line may stand taller.", "A mode whose frequency is imaginary or zero has no Raman strength.", "Only a few kinds of bond are examined in naming a mode's motion, so it may also stretch others.", "Polar modes are given at their transverse frequencies, with only the Raman area that is scattered within about 15 cm⁻¹ of those. Their longitudinal and oblique waves scatter at other frequencies, and are left out of the lines, the total and the shares.", "A negative frequency is an imaginary one.", "Our tests of these vibrations against measurement had no crystal with a partly filled 4f shell in the core.", "Stability away from Γ wasn't calculated.", "The remaining notes are on the crystal's structure and ground state.", "Tm is calculated as trivalent, with its 4f electrons held in the core, so their moment and levels are left out. Its PAW file is pslibrary's, regenerated with an added f projector that was set by agreement with VASP.", "Tm's empty 4f level may really lie below the conduction band, and narrow the gap.", "The gap in r²SCAN is usually too narrow, unless a real 4f level lies inside it."], "caution": "Some of these results are doubtful; see the notes after them.", "structure": {"cell": {"a": 5.847, "b": 8.267, "c": 5.883}, "sites": [["Sr", "4d", 0, 0.2506, 0], ["Tm", "2a", 0, 0, 0.4759], ["Nb", "2b", 0, 0.5, 0.4731], ["O", "4c", 0.2538, 0, 0.1974], ["O", "4c", 0.2684, 0, 0.7201], ["O", "4d", 0, 0.2611, 0.4546]], "relaxed_in": "r²SCAN", "starting_structure": "a calculated one from the Materials Project"}, "values": {"lines_allowed_by_symmetry": 27, "strongest_line_cm-1": null, "strongest_line_percent_of_area": null, "strongest_line_efficiency_1e-9_per_cm_per_sr": null, "total_efficiency_1e-9_per_cm_per_sr": null, "lines": [{"frequency_cm-1": -169, "symmetry": "A2", "area_percent_of_strongest": null, "kinetic_energy_and_motion": "O 100%"}, {"frequency_cm-1": -161, "symmetry": "B1", "area_percent_of_strongest": null, "kinetic_energy_and_motion": "O 100%"}, {"frequency_cm-1": -146, "symmetry": "B2", "area_percent_of_strongest": null, "kinetic_energy_and_motion": "O 99%"}, {"frequency_cm-1": 8, "symmetry": "B1", "area_percent_of_strongest": null, "kinetic_energy_and_motion": "Sr 53%, O 41%"}, {"frequency_cm-1": 39, "symmetry": "B2", "area_percent_of_strongest": null, "kinetic_energy_and_motion": "Sr 55%, O 39%"}, {"frequency_cm-1": 78, "symmetry": "A2", "area_percent_of_strongest": null, "kinetic_energy_and_motion": "Sr 97%"}, {"frequency_cm-1": 79, "symmetry": "A1", "area_percent_of_strongest": null, "kinetic_energy_and_motion": "Sr 75%, O 20%"}, {"frequency_cm-1": 89, "symmetry": "A1", "area_percent_of_strongest": null, "kinetic_energy_and_motion": "Sr 81%"}, {"frequency_cm-1": 101, "symmetry": "B2", "area_percent_of_strongest": null, "kinetic_energy_and_motion": "Sr 97%"}, {"frequency_cm-1": 127, "symmetry": "B1", "area_percent_of_strongest": null, "kinetic_energy_and_motion": "O 97%"}, {"frequency_cm-1": 141, "symmetry": "A2", "area_percent_of_strongest": null, "kinetic_energy_and_motion": "O 100%"}, {"frequency_cm-1": 172, "symmetry": "A1", "area_percent_of_strongest": null, "kinetic_energy_and_motion": "O 95%"}, {"frequency_cm-1": 183, "symmetry": "B2", "area_percent_of_strongest": null, "kinetic_energy_and_motion": "Tm 52%, O 37%"}, {"frequency_cm-1": 185, "symmetry": "B1", "area_percent_of_strongest": null, "kinetic_energy_and_motion": "Tm 53%, O 36%"}, {"frequency_cm-1": 190, "symmetry": "A1", "area_percent_of_strongest": null, "kinetic_energy_and_motion": "Tm 50%, O 45%"}, {"frequency_cm-1": 290, "symmetry": "B1", "area_percent_of_strongest": null, "kinetic_energy_and_motion": "Nb 74%"}, {"frequency_cm-1": 298, "symmetry": "B2", "area_percent_of_strongest": null, "kinetic_energy_and_motion": "Nb 74%"}, {"frequency_cm-1": 298, "symmetry": "A1", "area_percent_of_strongest": null, "kinetic_energy_and_motion": "Nb 73%, O 15%"}, {"frequency_cm-1": 382, "symmetry": "A2", "area_percent_of_strongest": null, "kinetic_energy_and_motion": "O 97%"}, {"frequency_cm-1": 385, "symmetry": "A1", "area_percent_of_strongest": null, "kinetic_energy_and_motion": "O 97%"}, {"frequency_cm-1": 392, "symmetry": "B2", "area_percent_of_strongest": null, "kinetic_energy_and_motion": "O 98%"}, {"frequency_cm-1": 573, "symmetry": "B1", "area_percent_of_strongest": null, "kinetic_energy_and_motion": "O 97%; stretches Nb–O"}, {"frequency_cm-1": 581, "symmetry": "B2", "area_percent_of_strongest": null, "kinetic_energy_and_motion": "O 96%; stretches Nb–O"}, {"frequency_cm-1": 584, "symmetry": "A1", "area_percent_of_strongest": null, "kinetic_energy_and_motion": "O 97%; stretches Nb–O"}, {"frequency_cm-1": 612, "symmetry": "A1", "area_percent_of_strongest": null, "kinetic_energy_and_motion": "O 99%; stretches Nb–O"}, {"frequency_cm-1": 613, "symmetry": "B1", "area_percent_of_strongest": null, "kinetic_energy_and_motion": "O 98%; stretches Nb–O"}, {"frequency_cm-1": 858, "symmetry": "A1", "area_percent_of_strongest": null, "kinetic_energy_and_motion": "O 100%; stretches Nb–O"}], "optical_modes_by_where_symmetry_allows_them": {"Raman": "4A2", "Raman and infrared": "9A1 + 7B1 + 7B2"}, "mean_electronic_permittivity": 4.18}, "ground_state": {"method": "r²SCAN", "program": "our DFT code", "energy_above_hull_meV_per_atom": 53, "magnetic_order_without_4f_moments": "none"}, "notes_on_the_results": {"notes": ["Its lines under 50 cm⁻¹ aren't counted among the strongest, in the shares or in the efficiencies. They lie close to the laser's own line, and their areas go nearly as the inverse square of an unsure frequency. As calculated, and in percent of the strongest line above 50 cm⁻¹, those areas are 334 at 8 and 26 at 39 cm⁻¹.", "By the unsettled areas, the line of largest area above 50 cm⁻¹, at 858 cm⁻¹ and of symmetry A1, has an efficiency of 101 × 10⁻⁹ per cm and steradian, and 23% of the area of all the transverse lines above 50 cm⁻¹. Together, they have 448 × 10⁻⁹ per cm and steradian.", "No strongest line or area counts as a value, since the structure is unstable as calculated.", "In the vibration at 858 cm⁻¹, with the largest move of an atom taken as 0.1 Å, the first-order changes of length include +0.10 Å for Nb–O (1.95 to 2.01 Å long) and −0.10 Å for Tm–O (2.13 to 2.21 Å long).", "For the three strongest lines above 50 cm⁻¹ by the unsettled areas, the sites with at least 15% of the kinetic energy are: O3 (34%), O1 (33%) and O2 (33%) in the A1 line at 858 cm⁻¹; Sr (97%) in the A2 line at 78 cm⁻¹; Sr (81%) in the A1 line at 89 cm⁻¹. An element's sites are numbered in the structure's order.", "An imaginary frequency means that in r²SCAN the crystal would distort along that vibration. Moving the atoms along the vibration at 169i cm⁻¹ would lower the space group to C2.", "The remaining notes are on the crystal's structure and ground state.", "The crystal's relaxation began in space group Pnn2 with 20 atoms in the primitive cell, and ended within 0.03 Å of the higher symmetry of space group Imm2.", "The crystal lies 53 meV per atom above another structure of this formula, one built by analogy with a form of Sr₂LuNbO₆, in space group P2_1/c."]}, "run_times": {"this_property": ["Our DFT code, r²SCAN DFPT Γ-point phonons, permittivity and Born charges with their ground state (10 atoms, 4×4×4 k-mesh, 4×4×4 k-mesh for the field's response in a reduced basis, 8×8×8 k-mesh for the sum of the electric susceptibility): 3.9 min on 16 vCPUs (Intel Xeon).", "Our DFT code, r²SCAN DFPT Raman tensors and χ⁽²⁾ with their ground state (10 atoms, 3×3×3 k-mesh, 4×4×4 k-mesh for the field's response in a reduced basis): 4.5 min on 16 vCPUs (Intel Xeon).", "Together these used 2.2 vCPU-hours."]}}